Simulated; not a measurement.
{"formula": "Sr7Zr(BO3)6", "space_group": "R-3", "property": "effective masses", "method": {"name": "r²SCAN without spin–orbit coupling or phonons, as the bare bands' conductivity masses, averaged over each edge's carriers at 300 K", "program": "The DFT code and BoltzTraP2 26.3.1", "known_error": "We have no test on bands as narrow as its holes', whose masses depend strongly on the functional, and whose real carriers often hop as small polarons, while in our tests the electrons' masses of 12 semiconductors were 8% off HSE06's."}, "notes": ["A carrier's mass is the harmonic mean over directions.", "The distance to the next band is the least at one k-point, among the states within 0.1 eV of the edge.", "A density-of-states mass gives the effective density of states at 300 K, and can lie under the conductivity mass where a band isn't parabolic.", "Coordinates of k are in the reciprocal axes of the conventional cell.", "The remaining notes are on the crystal's structure and ground state.", "The gap in r²SCAN is typically 20 to 30% too narrow, by our tests."], "values": {"electron_mass_mₑ": 2.3, "electron_masses_by_direction_mₑ": {"in the ab plane": 2.1, "along c": 3.0}, "electron_density_of_states_mass_mₑ": 1.8, "effective_density_of_conduction_states_at_300_K_per_cm3": 6e+19, "conduction_bottom_at": "Γ", "distance_to_the_next_conduction_band_eV": 0.15, "hole_mass_mₑ": 8.8, "hole_masses_by_direction_mₑ": {"in the ab plane": 12, "along c": 5.8}, "hole_density_of_states_mass_mₑ": 16, "effective_density_of_valence_states_at_300_K_per_cm3": 1.6e+21, "valence_top_at": "near k = (0.04, 0.54, 0.18)", "distance_to_the_next_valence_band_eV": 0.0}, "structure": {"cell": {"a": 12.511, "c": 9.448}, "sites": [["Sr", "3a", 0, 0, 0], ["Sr", "18f", 0.0415, 0.4618, 0.3177], ["Zr", "3b", 0, 0, 0.5], ["B", "18f", 0.055, 0.1997, 0.2426], ["O", "18f", 0.0093, 0.7441, 0.7973], ["O", "18f", 0.0423, 0.1575, 0.3837], ["O", "18f", 0.0501, 0.8678, 0.1564]], "relaxed_in": "r²SCAN", "starting_structure": "a calculated one from the Materials Cloud three-dimensional crystals database, as copied in the data set Massive Atomic Diversity"}, "ground_state": {"method": "r²SCAN", "program": "dft", "energy_above_hull_meV_per_atom": 0, "magnetic_order": "none"}, "run_times": {"this_property": ["r²SCAN single point with band energies, 5 runs (32 atoms, 3×3×3 k-mesh): from 8 s (bands at 30 k-points) to 26 s (bands at 320 k-points) on 16 vCPUs (AMD EPYC), summing to 92 s.", "r²SCAN single point with band energies (32 atoms, 3×3×3 k-mesh, bands at 1 k-point): 9 s on 4 vCPUs (AMD EPYC).", "BoltzTraP2, band interpolation and Boltzmann transport (32 atoms, 9 bands, 250 irreducible k-points): 5 s on 4 vCPUs (AMD EPYC).", "Together these used 25 vCPU-minutes."]}}